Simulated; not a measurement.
{"formula": "BaTiO3", "space_group": "Amm2", "property": "point defect", "of": {"defect": "K on Ba's site"}, "method": {"name": "HSE06 supercell at one k-point, with the atoms relaxed from where r²SCAN left them after a search in PBEsol, and corrected for its size, with r²SCAN's changes of energy in a larger supercell of 130 atoms", "program": "VASP 6.6.1, with our DFT code for the band gap and the permittivities, and pydefect 0.10.1 for the correction", "known_error": "Only two deep acceptors' levels were checked, which were 0.06 and 0.13 eV deeper than measured; those tests had no larger supercell and no relaxation in the hybrid."}, "notes": ["Charges from +3 to −1 were calculated, in a supercell of 60 atoms whose images lie 9.8 Å apart. There, at one mean-value k-point, away from Γ, VASP relaxed 41 defect structures with PBEsol, and then, with r²SCAN, the best at each charge that the defect held. A relaxation stops, often at its first step in the second functional, once it is predicted to gain under 4 meV more in the first or 8 meV in the second, and that gain is counted. One that runs out of steps may have up to 50 meV left. The size correction (after Kumagai and Oba) uses a static permittivity taken as 22 to over 200 by axis. In our DFT code's perturbation theory with r²SCAN a polar vibration is imaginary, at 74i cm⁻¹, so the crystal has no static permittivity of its own, and that vibration is taken as real and very soft.", "This K has no valence electron left to give once the defect's charge is −1, so at +1 the further holes are on the host's atoms, some of which may have formed a new bond. Only the nearest neighbours are listed, so longer bonds may be left out.", "In such a compound of Ti, HSE06's gap may be too wide as well as too narrow, and the levels' depths err with it.", "The remaining notes are on the crystal's structure and ground state.", "The gap in r²SCAN is typically 20 to 30% too narrow, by our tests."], "caution": "Some of these results are doubtful; see the notes after them.", "values": {"host_band_gap_eV": 3.92, "stable_charges": null, "transition_levels": [{"charges": "+2/+1", "above_valence_band_eV": null, "below_conduction_band_eV": null}, {"charges": "+1/-1", "above_valence_band_eV": null, "below_conduction_band_eV": null}]}, "structure": {"cell": {"a": 3.963, "b": 5.716, "c": 5.749}, "sites": [["Ba", "2a", 0, 0, 0], ["Ti", "2b", 0.5, 0, 0.4844], ["O", "2a", 0, 0, 0.5181], ["O", "4e", 0.5, 0.243, 0.2713]], "relaxed_in": "r²SCAN", "starting_structure": "a measured one from the Crystallography Open Database"}, "ground_state": {"method": "r²SCAN", "program": "our DFT code", "energy_above_hull_meV_per_atom": 0, "magnetic_order": "none"}, "notes_on_the_results": {"notes": ["By its imaginary polar vibration the perfect crystal would distort at 0 K, and these numbers are for the undistorted form.", "VASP then relaxed the perfect cell and five of the defect's structures in HSE06, on the same lattice. The perfect cell's atoms moved by up to 0.03 Å, which gained 0.11 eV, and the defect's structures were given the same moves beforehand. The valence-band top is the perfect cell's highest level, moved by r²SCAN's step from its k-point to the true top. The gap of 3.92 eV is HSE06's by our DFT code on r²SCAN's structure, plus the 0.17 eV by which relaxing widened it at the cell's k-point.", "The study in r²SCAN has these doubts. At a charge of +1, but for the move of the valence-band top to HSE06's, holes are bound hardly more deeply than in the perfect crystal, if at all, and may lie on the host. So that charge isn't counted. Whether a charge more positive than −1 is stable isn't known, since that turns on an energy that this method can't give. The hybrid started only from its structures, so a level beside a charge of +1 isn't settled here either.", "With r²SCAN, VASP also relaxed the states that are stable or nearly so in a larger supercell, of 130 atoms whose images lie 12.6 Å apart, and corrected them likewise. That changed their energies by +0.03 eV at +1, +0.03 eV at 0 and −0.03 eV at −1. HSE06 wasn't run in that cell, and its energies at those charges are given the same changes.", "As the Fermi level rises through the gap, the defect's charge seems to go from +2 to +1, then −1. (+2/+1) isn't settled, and came out 0.52 eV above the valence-band top and 3.40 eV below the conduction-band bottom. (+1/−1) isn't settled, and came out 0.57 eV above the valence-band top and 3.34 eV below the conduction-band bottom. It takes more than one electron at once (negative U), and there the charge 0 lies 0.22 eV higher.", "Counting from the valence-band top, the study from r²SCAN's energies, in HSE06's gap of 3.75 eV on r²SCAN's structure, has (+1/−1) at 0.39 eV. Not all of that study's levels are settled.", "At a charge of −1, it has 12 O at 2.80 to 3.01 Å and 2 Ti at 3.39 Å, where Ba had 12 O at 2.76 to 2.99 Å and 2 Ti at 3.40 Å. At a charge of +1, it has 11 O at 2.60 to 2.90 Å, where Ba had 12 O at 2.76 to 2.99 Å (of which 1 O is now 3.23 Å away). At a charge of +2, with one unpaired electron and 70% of the atoms' spin on one O, it has 11 O at 2.52 to 2.91 Å, where Ba had 12 O at 2.76 to 2.99 Å (of which 1 O is now 3.20 Å away), and one O atom has moved 0.9 Å off its site.", "At a charge of +3 the run of a structure that isn't among the stable ones in r²SCAN didn't finish soundly, and is left out.", "The defect's own relaxation in HSE06 gained 0.56 eV at +2, 0.14 eV at +1, 0.04 eV at 0 and 0.02 eV at −1.", "The following capture's numbers are only for information, and aren't settled, since one of its two states isn't counted as stable. At a charge of 0 the defect can capture an electron from the conduction-band bottom, which frees 3.56 eV. The atoms then move, by 2.5 amu^½ Å in mass-weighted distance, and give 1.28 eV to phonons, so the emission peaks at 2.28 eV. Of that relaxation, 0.35 eV is the correction for the cell's size, mostly for the ions' polarisation beyond it. The motion and its forces are only those within the cell. By the forces that set off that motion, the phonons' mean energy is 53 meV, and so the Huang–Rhys factor is 24. That makes the band 0.62 eV wide at half its height in the cold, and 0.70 eV at 300 K. The two states' parabolas cross 1.0 eV up, which is the classical barrier to capture without light. Any error in HSE06's gap passes into these energies. This capture is at the level (0/−1), 0.36 eV above the valence-band top and 3.56 eV below the conduction-band bottom. That isn't among the levels above, since the state at a charge of 0 misses being stable by 0.22 eV where it comes nearest. In that state, with one unpaired electron and 70% of the atoms' spin on one O, it has 12 O at 2.78 to 2.97 Å and 3 Ti at 3.36 Å, where Ba had 12 O at 2.76 to 2.99 Å and 3 Ti at 3.40 to 3.48 Å."]}, "run_times": {"this_property": ["Our DFT code, r²SCAN single point, 2 runs (5 atoms): 5 s (128 k-points) and 9 s (600 k-points) on 4 vCPUs (AMD EPYC).", "Our DFT code, HSE06 single point with band energies (5 atoms, 128 k-points, bands at 1 k-point): 14 s on 16 vCPUs (AMD EPYC).", "Our DFT code, r²SCAN single point with band energies (5 atoms, 250 k-points, bands at 4 k-points): 5 s on 4 vCPUs (AMD EPYC).", "Our DFT code, r²SCAN DFPT Γ-point phonons, permittivity and Born charges with their ground state (5 atoms, 128 k-points, further k-points of its own for the field's response): 18 s on 4 vCPUs (AMD EPYC).", "pydefect, finite-size charge corrections, 59 runs: 2 to 4 s each on 4 vCPUs, summing to 2.7 min.", "Its runs, timed or not, include those on the perfect crystal, and the semilocal search for the defect's structures."]}}